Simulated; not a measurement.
{"formula": "CaCd3Br8", "space_group": "R-3m", "property": "band gap", "method": {"name": "HSE06, without phonons or spin–orbit coupling, but for the values that name the coupling", "program": "dft"}, "notes": ["HSE06's band edges were sought on its k-mesh, at points where the ground state's bands lie at or near their edges, and where its own levels pointed to a narrower gap. So a place that symmetry doesn't fix is usually taken from those bands, and is only rough.", "The change that spin–orbit coupling makes to the gap is from HSE06 made self-consistent with it.", "Coordinates of k are in the reciprocal axes of the conventional cell."], "values": {"band_gap_eV": 4.09, "gap_type": "indirect, but nearly direct", "valence_top_at": "near k = (0.37, 0.37, 0)", "conduction_bottom_at": "Γ", "least_direct_gap_eV": 4.1, "least_direct_gap_at": "Γ", "band_gap_with_spin_orbit_eV": 3.94, "gap_type_with_spin_orbit": "direct", "valence_top_with_spin_orbit_at": "Γ", "least_direct_gap_with_spin_orbit_eV": 3.94}, "structure": {"cell": {"a": 8.065, "c": 18.927}, "sites": [["Ca", "3a", 0, 0, 0], ["Cd", "9e", 0.5, 0, 0], ["Br", "6c", 0, 0, 0.2512], ["Br", "18h", 0.1617, 0.8383, 0.5832]], "relaxed_in": "r²SCAN+rVV10", "starting_structure": "a calculated one from the Alexandria database"}, "ground_state": {"method": "r²SCAN+rVV10", "program": "dft", "energy_above_hull_meV_per_atom": 9, "band_gap_eV": 3.45, "magnetic_order": "none"}, "notes_on_the_results": {"on_the_method": {"known_error": "In our tests on ten ionic halides to which it gave 4 to 6 eV, HSE06 was 1.1 to 2.6 eV narrower than the measured band gap."}}, "run_times": {"this_property": ["HSE06 single point with band energies (12 atoms, 16 k-points, bands at 3 k-points): 26 s on 16 vCPUs (Intel Xeon).", "r²SCAN+SOC single point with band energies (12 atoms, 3×3×3 k-mesh, with a search for the band edges over many further k-points): 7 s on 16 vCPUs (AMD EPYC).", "HSE06+SOC single point with band energies (12 atoms, 16 k-points, bands at 1 k-point): 75 s on 16 vCPUs (Intel Xeon).", "r²SCAN single point, 2 runs (12 atoms): 13 s (3×3×3 k-mesh) and 14 s (5×5×5 k-mesh) on 4 vCPUs (Intel Xeon).", "r²SCAN single point with band energies, 2 runs (12 atoms, 3×3×3 k-mesh): 17 s (bands at 42 k-points) and 21 s (bands at 17 k-points) on 4 vCPUs (Intel Xeon).", "Together these used 33 vCPU-minutes."]}}